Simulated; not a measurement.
{"formula": "C7H6O4N3S2Cl", "space_group": "P1", "property": "refractive index and optical absorption", "method": {"name": "r²SCAN+rVV10 by independent particles, moved to HSE06's gap, without excitons, local fields, phonons or spin–orbit coupling", "program": "dft", "known_error": "In our tests on three crystals of molecules or rare-gas atoms the refractive index was 6 to 9% too high, partly because their relaxed cells are denser than the measured ones."}, "notes": ["Local fields, which are strong in a molecule or a molecular ion, would lower the index most along its bonds, and can halve the birefringence, though they hardly changed a carbonate's.", "The onsets rest on HSE06's gap, which is too narrow in such crystals, and leave out excitons, which lower a real edge and so take back much of that error, or reverse it. In our two tests, that gap lay 0.3 and 0.4 eV above the measured edge of absorption.", "Coordinates of k are in the reciprocal axes of the conventional cell.", "The remaining notes are on the crystal's structure and ground state.", "In a crystal of molecules, the gap in r²SCAN+rVV10 was typically 35 to 45% narrower than by G₀W₀ in our tests."], "values": {"refractive_index_at_long_wavelengths": 1.81, "electronic_permittivity": 3.28, "refractive_index_at_589_nm": 1.86, "refractive_index_at_589_nm_by_polarisation": {"at 41° from a": 1.59, "at 40° from b": 1.91, "at 44° from c": 2.06}, "birefringence_at_long_wavelengths": 0.407, "birefringence_at_589_nm": 0.472, "abbe_number": 21, "onset_of_direct_absorption_at_1_per_μm_eV": 4.52, "onset_above_band_gap_eV": 0.06, "onset_of_direct_absorption_at_10_per_μm_eV": 4.56, "direct_absorption_at_589_nm_per_μm": 0, "efficiency_of_an_ideal_solar_cell_0.5_μm_thick_by_direct_absorption_percent": 0.0}, "structure": {"cell": {"a": 4.83, "b": 6.29, "c": 8.825, "alpha": 74.73, "beta": 84.07, "gamma": 80.82}, "sites": [["C", "1a", 0, 0, 0], ["C", "1a", 0.0694, 0.141, 0.8571], ["C", "1a", 0.1489, 0.7853, 0.0483], ["C", "1a", 0.289, 0.0697, 0.7587], ["C", "1a", 0.3702, 0.7164, 0.9514], ["C", "1a", 0.4387, 0.8566, 0.807], ["C", "1a", 0.5861, 0.1653, 0.5221], ["H", "1a", 0.0386, 0.8126, 0.3957], ["H", "1a", 0.26, 0.3701, 0.5893], ["H", "1a", 0.3742, 0.6904, 0.3608], ["H", "1a", 0.4848, 0.5506, 0.9882], ["H", "1a", 0.6304, 0.3015, 0.4222], ["H", "1a", 0.9589, 0.3083, 0.8228], ["O", "1a", 0.2361, 0.3855, 0.2257], ["O", "1a", 0.5713, 0.6163, 0.6038], ["O", "1a", 0.7652, 0.6024, 0.249], ["O", "1a", 0.9442, 0.6606, 0.7551], ["N", "1a", 0.1648, 0.6782, 0.3699], ["N", "1a", 0.3603, 0.211, 0.6164], ["N", "1a", 0.7545, 0.9785, 0.5402], ["S", "1a", 0.066, 0.5938, 0.2279], ["S", "1a", 0.6905, 0.7585, 0.6763], ["Cl", "1a", 0.7279, 0.1025, 0.1149]], "relaxed_in": "r²SCAN+rVV10", "starting_structure": "a measured one from the Crystallography Open Database"}, "ground_state": {"method": "r²SCAN+rVV10", "program": "dft", "energy_above_hull_meV_per_atom": 282, "magnetic_order": "none"}, "notes_on_the_results": {"notes": ["Every transition is moved up by 0.82 eV, which makes the least direct gap 4.52 eV, as in HSE06. The band gap in HSE06 is 4.47 eV, and without phonons nothing is absorbed between the two.", "The transition across r²SCAN+rVV10's least direct gap, at the zone-boundary point k = (0.5, 0.5, 0), is weak: its Kane energy 2|p|²/m is 0.75 eV, as a mean over polarisations. The first transition at that point whose mean Kane energy is 1 eV or more lies 0.35 eV higher. But absorption is strong just above that gap, so the transition across the least direct gap doesn't describe the edge.", "Some polarisation reaches 1 per μm at 4.52 eV, and at 4.64 eV all of them do, a spread of 0.12 eV. The first polarisation lies at 42° from c and the last at 39° from a, 88° apart.", "Up to 12 eV, the mean ε₂, smoothed by 0.1 eV, has 7 peaks, of which the lowest in energy and the most prominent are 4.9 at 4.7 eV, 3.5 at 5.5 eV, 1.7 at 6.1 eV and 3.4 at 11.6 eV."]}, "run_times": {"this_property": ["HSE06 single point with band energies (23 atoms, 24 k-points, bands at 5 k-points): 19 s on 16 vCPUs (AMD EPYC).", "r²SCAN+rVV10 single point with independent-particle optics (23 atoms, 72 k-points, 106 bands, k·p interpolation between the k-points): 27 s on 16 vCPUs (AMD EPYC).", "r²SCAN+rVV10 single point with independent-particle optics (23 atoms, 72 k-points, 1 k-point for the optics, 37 empty bands): 23 s on 16 vCPUs (AMD EPYC).", "Together these used 18 vCPU-minutes."]}}